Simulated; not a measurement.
{"formula": "MoTe2", "space_group": "P-6m2", "property": "piezoelectric response", "method": {"name": "r²SCAN+rVV10, from the Berry phases and stresses of strained cells, the Born charges and the vibrations at Γ, at 0 K, with the response to a field in r²SCAN", "program": "dft", "known_error": "In our tests of r²SCAN on three crystals like wurtzite, d₃₃ was 2 to 20% from the measured one, and a soft crystal's coefficients, or those whose electrons' and atoms' parts largely cancel, can be much further off."}, "notes": ["The coefficients are the independent ones of one domain, in Voigt's notation, with x along a and y in the plane of a and b. e is for a held strain, and d for a free crystal. Both change sign in the inverted crystal.", "The values leave out spin–orbit coupling.", "The remaining notes are on the crystal's structure and ground state.", "Without spin–orbit coupling, a narrow gap in r²SCAN+rVV10 of a compound of Sb, Te, Hg or Tl can be too wide as well as too narrow.", "With spin–orbit coupling a gap in r²SCAN+rVV10 is usually too narrow, so it needn't be nearer the real one than the gap without."], "structure": {"cell": {"a": 3.537, "c": 7.83}, "sites": [["Mo", "1a", 0, 0, 0], ["Te", "2h", "1/3", "2/3", 0.2294]], "relaxed_in": "r²SCAN+rVV10", "starting_structure": "a calculated one from the Alexandria database"}, "values": {"largest_longitudinal_e_C_per_m2": null, "largest_longitudinal_d_pC_per_N": null, "largest_shear_d_pC_per_N": null, "size_of_hydrostatic_d_pC_per_N": null, "largest_longitudinal_g_mV_m_per_N": null, "largest_thickness_coupling_k2_percent": null, "largest_shear_thickness_coupling_k2_percent": null, "largest_clamped_film_e31f_C_per_m2": null, "largest_harvesting_figure_GPa": null, "e_C_per_m2": null, "d_pC_per_N": null}, "ground_state": {"method": "r²SCAN+rVV10", "program": "dft", "energy_above_hull_meV_per_atom": 34, "magnetic_order": "none"}, "notes_on_the_results": {"notes": ["No reliable coefficients were found. With the atoms free, the lowest eigenvalue of the elastic constants, which counts a shear's constant twice, is −14.2 GPa, and still −10.7 GPa with the vibrations and strains stiffened by their likely error, so in this method the structure is mechanically unstable. The lowest eigenvalue belongs to the strain ε₄, with x along a and y in the plane of a and b. What the strained cells gave in r²SCAN+rVV10 follows. Those numbers are for a cell that is held in this shape, and don't count as results. Elastic constants, with the atoms free and no field: C₁₁ = 116, C₁₂ = 27.5, C₁₃ = 5.1, C₃₃ = 31.2 and C₄₄ = −7.1 GPa. Piezoelectric stress coefficient, with x along a and y in the plane of a and b: e₂₂ = −0.57 C/m².", "The remaining notes are on the crystal's structure and ground state.", "The crystal lies 34 meV per atom above another structure of this formula, a measured one (COD 9009147) in space group P6_3/mmc."]}, "run_times": {"this_property": ["r²SCAN+rVV10 finite-difference Γ-point phonons with their ground state (3 atoms, 324 k-points): 64 s on 4 vCPUs (AMD EPYC).", "r²SCAN DFPT permittivity and Born charges with their ground state (3 atoms, 324 k-points, further k-points of its own for the field's response): 28 s on 4 vCPUs (AMD EPYC).", "r²SCAN+rVV10 single point with Berry-phase polarisation, 5 runs (3 atoms, 500 k-points): 11 to 25 s each on 4 vCPUs (AMD EPYC), summing to 84 s.", "Together these used 12 vCPU-minutes."]}}